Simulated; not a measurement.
{"formula": "Sc2O3", "space_group": "R-3c", "property": "lattice thermal conductivity", "of": {"temperature_K": 600}, "method": {"name": "the phonons' Boltzmann equation with three-phonon, four-phonon and isotope scattering, and wave-like tunnelling between branches, on forces from r²SCAN", "program": "The DFT code, phono3py 4.13 and FourPhonon 1.3, with our own scripts for the force constants", "known_error": "In our test of r²SCAN near 300 K on 44 crystals that are bonded in three dimensions, it lay typically 13% above single crystals' measured values and 50% above polycrystals', and one in ten was off by a factor of 2."}, "notes": ["The conductivity is a mean over directions, for the perfect lattice as it is at 0 K, whether or not that survives to this temperature.", "The force constants were fitted to the forces in 96 randomly displaced supercells, with Born charges found by perturbation theory with r²SCAN.", "The strongest bonds set the cubic forces' share, which says little of a loosely held atom.", "The carriers' medians are weighted by the heat that each mode carries, and that of the free path needn't be the product of the other two. These medians follow whichever modes still carry the heat, so more scattering can raise them.", "Branches are counted from the lowest at each wavevector.", "The phonons' mesh has 1,089 wavevectors, and a listed mode's share of the heat is that of all its equivalent wavevectors together. The modes nearest Γ also stand for the longer waves that the mesh misses, so their shares, and those of the lowest frequencies, depend on the mesh.", "Tunnelling between branches is in the conductivity, and is left out of the shares of the heat and of the medians.", "Wavevectors q are in the reciprocal axes of the conventional cell.", "The remaining notes are on the crystal's structure and ground state.", "The gap in r²SCAN is typically 20 to 30% too narrow, by our tests."], "caution": "The crystal's structure or ground state is in some doubt; see the notes after the results.", "values": {"conductivity_W_per_m_K": 7.3, "conductivity_by_axis_W_per_m_K": {"a": 7.4, "b": 7.4, "c": 7.2}, "isotopically_pure_conductivity_W_per_m_K": 7.3, "conductivity_in_100_nm_grains_W_per_m_K": 5.5, "conductivity_by_axis_within_one_100_nm_grain_W_per_m_K": {"a": 5.6, "b": 5.6, "c": 5.2}, "frequency_below_which_heat_is_carried_in_100_nm_grains_cm-1": {"50%": 128, "90%": 327}, "percent_of_heat_by_the_lowest_three_branches_in_100_nm_grains": 68, "lattice_thermal_diffusivity_mm2_per_s": 2.2, "isochoric_heat_capacity_MJ_per_m3_K": 3.3, "heat_carriers": {"median_free_path_nm": 19, "median_speed_km_per_s": 4.5, "median_lifetime_ps": 3.9, "percent_of_heat_capacity_that_carries_half_the_heat": 0.79}, "frequency_below_which_heat_is_carried_cm-1": {"50%": 101, "90%": 288}, "percent_of_heat_by_frequency_cm-1": {"0 to 50": 17, "50 to 100": 33, "100 to 150": 20, "150 to 200": 11, "200 to 250": 6, "250 to 300": 5, "300 to 350": 4, "350 to 400": 2, "over 400": 3}, "percent_of_heat_by_branch": {"1": 22, "2": 31, "3": 24, "4": 3, "5": 3, "6": 3, "7 to 30": 15}, "modes_that_carry_the_most_heat": [{"branch": 3, "at": "q = (1/11, 0, 0)", "equivalent_wavevectors": 6, "frequency_cm-1": 60, "speed_km_per_s": 9.1, "lifetime_ps": 16, "percent_of_heat": 6.4}, {"branch": 1, "at": "q = (1/11, 0, 0)", "equivalent_wavevectors": 6, "frequency_cm-1": 31, "speed_km_per_s": 4.7, "lifetime_ps": 41, "percent_of_heat": 4.3}, {"branch": 2, "at": "q = (1/11, 0, 1/3)", "equivalent_wavevectors": 6, "frequency_cm-1": 48, "speed_km_per_s": 4.7, "lifetime_ps": 36, "percent_of_heat": 4.0}, {"branch": 1, "at": "q = (0, 1/11, 1/3)", "equivalent_wavevectors": 6, "frequency_cm-1": 48, "speed_km_per_s": 4.6, "lifetime_ps": 28, "percent_of_heat": 3.0}, {"branch": 3, "at": "q = (0, 0, 1/3)", "equivalent_wavevectors": 2, "frequency_cm-1": 64, "speed_km_per_s": 8.0, "lifetime_ps": 20, "percent_of_heat": 2.8}, {"branch": 2, "at": "q = (1/11, 0, 0)", "equivalent_wavevectors": 6, "frequency_cm-1": 31, "speed_km_per_s": 4.8, "lifetime_ps": 24, "percent_of_heat": 2.6}, {"branch": 3, "at": "q = (1/11, 0, 1/3)", "equivalent_wavevectors": 6, "frequency_cm-1": 89, "speed_km_per_s": 8.5, "lifetime_ps": 5.8, "percent_of_heat": 2.1}, {"branch": 2, "at": "q = (0, 1/11, 1/3)", "equivalent_wavevectors": 6, "frequency_cm-1": 52, "speed_km_per_s": 5.0, "lifetime_ps": 17, "percent_of_heat": 2.0}], "heat_capacity_weighted_anharmonic_linewidth_percent_of_frequency": 3.3, "cubic_forces_at_classical_thermal_displacements_percent_of_harmonic": 20, "four_phonon_percent_of_heat_carrying_phonons_scattering": 7, "tunnelling_percent_of_conductivity": 11}, "structure": {"cell": {"a": 5.333, "c": 14.222}, "sites": [["Sc", "12c", 0, 0, 0.1441], ["O", "18e", 0.2992, 0, 0.25]], "relaxed_in": "r²SCAN", "starting_structure": "a calculated one from the Materials Project"}, "ground_state": {"method": "r²SCAN", "program": "dft", "energy_above_hull_meV_per_atom": 37, "magnetic_order": "none"}, "notes_on_the_results": {"notes": ["The conductivity would be 7% higher without four-phonon scattering, and unchanged in the relaxation-time approximation.", "Our own correction for the longest sound waves, which phono3py's mesh samples poorly, gives 12% of the conductivity.", "The grains' walls are taken to scatter every phonon. The conductivity in grains includes 0.77 W/(m K) of tunnelling, which was calculated again with the walls' scattering added to the modes' widths. The values by axis within one grain include tunnelling.", "Tunnelling isn't calculated again for the mean values without four-phonon scattering and with one isotope of each element, but is held at 0.77 W/(m K).", "By the fitted force constants, the lowest optical mode at Γ is 209 cm⁻¹, moving the atoms mostly along c, with 99% of its kinetic energy on Sc; and the lowest mode of the waves that double the cell, at q = (0, 1/2, 1), is 135 cm⁻¹, with 76% of its kinetic energy on Sc and 24% on O. A mode can be low because its atoms are heavy, so these shares needn't show which atom is held most loosely.", "A separate calculation of its harmonic spectrum, by frozen waves, found no imaginary mode at its own wavevectors.", "The remaining notes are on the crystal's structure and ground state.", "The crystal lies 37 meV per atom above another structure of this formula, a measured one (COD 4501808) in space group Ia-3."]}, "run_times": {"this_property": ["Drawing of randomly displaced supercells: 1 s on 4 vCPUs (AMD EPYC).", "r²SCAN single point, 98 runs: from 8 s (30 atoms, 9 k-points) to 41 s (50 atoms, 2×2×2 k-mesh) on 4 vCPUs, summing to 29 min.", "r²SCAN single point, 2 runs (50 atoms, 12 k-points): 10 to 11 s each on 16 vCPUs (AMD EPYC).", "r²SCAN DFPT permittivity and Born charges with their ground state (10 atoms, 108 k-points, further k-points of its own for the field's response): 6 s on 4 vCPUs (AMD EPYC 9R45).", "phono3py and FourPhonon, phonon Boltzmann transport with three-phonon scattering and randomly sampled four-phonon processes, after a fit of force constants to given forces (10 atoms, 1,089 three-phonon q-points): 4.0 min on 16 vCPUs (AMD EPYC).", "Together these used 3.1 vCPU-hours."]}}